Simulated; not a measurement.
{"formula": "La10S19", "space_group": "P4_2/n", "property": "surface energy and band edges", "of": {"face": "(1 0 1)", "termination": "S (out of LaS), with half a plane of S at 0.22 Å, La (out of LaS) at 0.45 Å and LaS at 0.85 Å beneath it as cut"}, "method": {"name": "r²SCAN on a slab, with HSE06 for the band edges that are marked so", "program": "dft", "known_error": "In our tests on ten faces, ionisation energies were on average 0.4 eV off in HSE06 and 0.8 in r²SCAN, and up to 1.1 and 1.7 too low (MgO), and seven faces' affinities 0.3 and 0.4 eV off on average, and up to 0.9 and 1.2; the surface energy is untested."}, "notes": ["The cut isn't flat, but goes round some atoms.", "The cut breaks 17.4 La–S (2.92 to 3.24 Å) bonds per nm², for the two new faces together.", "The slab is bare and stoichiometric. A learned potential (PET-OMat) chose its cut and starting positions, from which r²SCAN relaxed it, with its middle held. A reconstruction may have been missed."], "structure": {"origin_choice": 2, "cell": {"a": 9.164, "c": 16.39}, "sites": [["La", "4e", 0.75, 0.25, 0.113], ["La", "8g", 0.041, 0.1519, 0.3769], ["La", "8g", 0.0562, 0.1465, 0.8986], ["S", "2a", 0.25, 0.25, 0.25], ["S", "4e", 0.75, 0.25, 0.4329], ["S", "8g", 0.0299, 0.6998, 0.2511], ["S", "8g", 0.0485, 0.1509, 0.0754], ["S", "8g", 0.0537, 0.148, 0.5619], ["S", "8g", 0.0822, 0.6098, 0.75]], "relaxed_in": "r²SCAN", "starting_structure": "a calculated one from the Materials Project", "slab": {"atoms": 174, "thickness_A": 24.0, "surface_cell": {"a": 9.16, "b": 18.78, "gamma": 90.0}}}, "values": {"surface_energy_J_per_m2": 0.72, "ionisation_energy_eV": 4.92, "electron_affinity_eV": 3.94, "ionisation_energy_hse06_eV": 5.27, "electron_affinity_hse06_eV": 3.88, "gap_at_face_eV": 0.98, "tensile_surface_stress_averaged_over_directions_N_per_m": 0.5, "outer_atoms_move_out_from_slab_middle_A": {"S": -0.09}}, "ground_state": {"method": "r²SCAN", "program": "dft", "energy_above_hull_meV_per_atom": 0, "magnetic_order": "none"}, "notes_on_the_results": {"notes": ["Another cut of this face gives 0.79 J/m².", "The remaining notes are on the crystal's structure and ground state.", "At its size, the gap in r²SCAN is typically 20 to 40% too narrow, by our tests, and can be under half the real one."]}, "run_times": {"this_property": ["The learned potential PET-OMat, first guess at the structure, which DFT may not use (58 atoms): 9 s on 4 vCPUs (AMD EPYC).", "The learned potential PET-OMat, screening and relaxations of candidate slabs, 4 runs: from 2.1 min (at most 128 atoms, 1 face) to 12 min (at most 200 atoms, 7 faces) on 16 vCPUs (AMD EPYC), summing to 25 min.", "r²SCAN relaxation in a fixed cell, 8 runs (cell with vacuum): from 56 s (58 atoms, 9 k-points, 4 steps) to 10 min (174 atoms, 6 k-points, 5 steps) on 16 vCPUs (Intel Xeon), summing to 37 min.", "r²SCAN single point, 18 runs: from 7 s (58 atoms, 4 k-points, cell with vacuum) to 15 min (174 atoms, 8 k-points, cell with vacuum) on 16 vCPUs, summing to 62 min.", "r²SCAN single point, 2 runs (174 atoms, 24 k-points, cell with vacuum): 20 to 25 min each on 32 vCPUs (Intel Xeon).", "r²SCAN single point with band energies, 6 runs: from 19 s (58 atoms, 18 k-points, bands at 1 k-point) to 16 min (174 atoms, 8 k-points, bands at 10 k-points, cell with vacuum) on 16 vCPUs (Intel Xeon), summing to 42 min.", "HSE06 single point (58 atoms, 4 k-points): 62 s on 32 vCPUs (Intel Xeon).", "HSE06 single point, 4 runs (cell with vacuum): from 2.9 min (58 atoms, 4 k-points) to 15 min (116 atoms, 2 k-points) on 16 vCPUs (Intel Xeon), summing to 38 min.", "Together these used 79 vCPU-hours.", "These runs were for 6 cuts of its faces together."]}}